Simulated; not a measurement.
{"formula": "Sc2O2S", "space_group": "P6_3/mmc", "property": "point defect", "of": {"defect": "F on S's site"}, "method": {"name": "DD-RSH-CAM supercell at one k-point, with the atoms held where r²SCAN left them after a search in PBEsol, and corrected for its size", "program": "VASP 6.6.1, with our DFT code for the band gap and the permittivities, and pydefect 0.10.1 for the correction", "known_error": "Seventeen donors' levels were 0.19 eV from measured ones on average, but the six deeper than 0.1 eV were 0.4 off and the worst 1.7."}, "notes": ["Charges from +1 to −1 were calculated, in a supercell of 90 atoms whose images lie 10.6 Å apart. There, at one mean-value k-point, away from Γ, VASP relaxed eleven defect structures with PBEsol, and then, with r²SCAN, the best at each charge that the defect held. A relaxation stops, often at its first step in the second functional, once it is predicted to gain under 4 meV more in the first or 8 meV in the second, and that gain is counted. One that runs out of steps may have up to 50 meV left. The size correction (after Kumagai and Oba) uses a static permittivity of 15.2 to 19.6 by axis.", "The remaining notes are on the crystal's structure and ground state.", "The gap in r²SCAN is typically 20 to 30% too narrow, by our tests."], "caution": "Some of these results are doubtful; see the notes after them.", "values": {"stable_charges": null, "transition_levels": null}, "structure": {"cell": {"a": 3.528, "c": 12.543}, "sites": [["Sc", "4f", "1/3", "2/3", 0.1065], ["O", "4f", "1/3", "2/3", 0.5652], ["S", "2b", 0, 0, 0.25]], "relaxed_in": "r²SCAN", "starting_structure": "a measured one from the Crystallography Open Database"}, "ground_state": {"method": "r²SCAN", "program": "our DFT code", "energy_above_hull_meV_per_atom": 0, "magnetic_order": "none"}, "notes_on_the_results": {"notes": ["VASP then ran DD-RSH-CAM on two of the defect's structures and on the perfect cell, with the atoms held. Those are the states that were stable in r²SCAN or might become so, and the hybrid hasn't tested any other charge. The valence-band top is the perfect cell's highest level, moved by r²SCAN's step from its k-point to the true top, and the gap of 3.8 eV is DD-RSH-CAM's by our DFT code. DD-RSH-CAM's share of exact exchange falls from 100% at short range to 17% at long range, which is the inverse of the crystal's electronic permittivity, and is half way between at 0.3 Å.", "Its levels in DD-RSH-CAM aren't settled, since at a charge of 0 a carrier has a wide orbital, which in so small a cell gains up to 0.3 eV too much by exchange with itself.", "Counting from the valence-band top, the study from r²SCAN's energies, in HSE06's gap of 3.2 eV, has (+1/0) not settled.", "These further numbers aren't settled. By DD-RSH-CAM's own states, at +1 and 0, (+1/0) lies 0.18 eV below the conduction-band bottom. The energy of an electron in a wide orbital depends on the cell. At its one k-point, the perfect crystal's lowest empty level lies 0.38 eV above the conduction-band bottom, and the electron gains up to 0.29 eV by exchange with itself."]}, "run_times": {"this_property": ["Our DFT code, r²SCAN DFPT permittivity and Born charges with their ground state (10 atoms, 98 k-points, further k-points of its own for the field's response): 33 s on 4 vCPUs (AMD EPYC).", "Our DFT code, RPA@r²SCAN dielectric matrix at one q-point with its ground state (10 atoms, 9 k-points, 1,214 empty bands, 150 eV screening cutoff): 13 s on 16 vCPUs (AMD EPYC).", "Our DFT code, DD-RSH-CAM single point (10 atoms, 98 k-points): 21 s on 16 vCPUs (AMD EPYC).", "Our DFT code, DD-RSH-CAM's screened stand-in single point with band energies (10 atoms, 98 k-points, bands at 1 k-point): 34 s on 16 vCPUs (AMD EPYC).", "Our DFT code, r²SCAN single point (10 atoms, 98 k-points): 7 s on 4 vCPUs (AMD EPYC).", "Our DFT code, HSE06 single point with band energies (10 atoms, 98 k-points, bands at 1 k-point): 37 s on 16 vCPUs (AMD EPYC).", "Our DFT code, r²SCAN single point with band energies (10 atoms, 192 k-points, bands at 4 k-points): 7 s on 4 vCPUs (AMD EPYC).", "Our DFT code, r²SCAN DFPT Γ-point phonons, permittivity and Born charges with their ground state (10 atoms, 98 k-points, further k-points of its own for the field's response): 21 s on 16 vCPUs (AMD EPYC).", "pydefect, finite-size charge corrections, 17 runs: 2 to 3 s each on 4 vCPUs, summing to 39 s.", "Its runs, timed or not, include those on the perfect crystal, and the semilocal search for the defect's structures."]}}